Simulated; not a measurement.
{"formula": "YAl2", "space_group": "Fd-3m", "property": "optical response and colour of a metal", "method": {"name": "r²SCAN", "program": "dft", "known_error": "In our tests on 21 metals, its reflectance near 633 nm missed the measured one by 4 percentage points in the median, but by 19 to 28 in copper, TiN and AuAl₂, and in an earlier test by 38 in VN."}, "notes": ["The spectrum is that of independent particles, without local fields or spin–orbit coupling. The free electrons' damping isn't calculated, but taken as 0.1 eV. The transitions between bands are smeared by 0.1 eV, and their lifetimes, which would smooth peaks and dips, are left out.", "A reflectance is a flat surface's at normal incidence, and the colour is that of its mirror reflection in daylight. They and ε are means over polarisations. The film is free-standing and has that mean ε, and the sunlight is AM1.5G. The sphere is far smaller than the wavelength, and a value for a range is a mean over photon energy.", "The lowest plasmon is taken as the first energy at which ε₁ rises through zero with an ε₂ under 2, or under 5 if that zero is sharp. The strongest peak of energy loss can lie far higher. Over 8 eV ε₁ often grazes zero, so the plasmon can be many eV wide, and another zero could have counted. Its energy hasn't been tested against measurement."], "caution": "The crystal's structure or ground state is in some doubt; see the notes after the results.", "values": {"unscreened_plasma_energy_of_free_electrons_eV": 3.74, "lowest_plasmon_eV": 14.54, "interband_onset_eV": null, "reflectance_percent": {"450 nm": 56, "550 nm": 66, "633 nm": 62, "650 nm": 61}, "permittivity_at_633_nm": {"ε1": 4.2, "ε2": 38}, "interband_ε2": {"0.5 eV": 46, "0.75 eV": 31, "1 eV": 25, "1.25 eV": 26, "1.5 eV": 29, "2 eV": 38, "3 eV": 14, "5 eV": 6.1}, "colour_CIELAB": {"L*": 84, "a*": -3, "b*": 7, "C*": 7}, "sunlight_absorbed_by_an_opaque_piece_percent": 41, "daylight_through_a_10_nm_film_percent": 14, "absorption_of_a_small_sphere_in_water_um2_per_um3": {"400 to 700 nm": 13, "700 to 1350 nm": 4.0}, "mean_interband_ε2_from_800_to_2500_nm": 30}, "structure": {"origin_choice": 2, "cell": {"a": 7.855}, "sites": [["Y", "8a", 0.125, 0.125, 0.125], ["Al", "16d", 0.5, 0.5, 0.5]], "relaxed_in": "r²SCAN", "starting_structure": "a calculated one from the Materials Project"}, "ground_state": {"method": "r²SCAN", "program": "dft", "energy_above_hull_meV_per_atom": 0, "magnetic_order": "none"}, "notes_on_the_results": {"notes": ["The mean ε₁ first rises through zero at 0.86 eV, but with an ε₂ of 28 that is too damped to count as a plasmon. The lowest zero that is sharp, or has little loss, is the plasmon at 14.54 eV.", "Up to 8 eV, the mean ε₂ of the transitions between bands has local peaks of 38 at 2.0 eV and 18 at 3.8 eV. It is already over 1 at 0.3 eV, the lowest energy that is looked at, so no onset is given. A clear window, in which it stays under 1 just above the plasmon, is looked for only where the plasmon lies under 5 eV.", "The absorption of a small sphere of it in water has no strong, clear peak between 0.5 and 5 eV, but rises to 68 μm² per μm³ by 5 eV. The sphere's plasmon needs ε₁ near −3.5 and a small ε₂.", "The remaining notes are on the crystal's structure and ground state.", "Learned potentials relaxed some other structures of this formula and put them higher, and DFT didn't calculate them, so one may still be lower."]}, "run_times": {"this_property": ["r²SCAN single point with independent-particle optics (6 atoms, 8×8×8 k-mesh, 46 empty bands): 53 s on 4 vCPUs (AMD EPYC)."]}}